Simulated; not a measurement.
{"formula": "Gd2MoO3(SeO3)3", "space_group": "P-1", "property": "Mössbauer parameters", "of": {"nucleus": "155Gd"}, "method": {"name": "r²SCAN", "program": "dft", "known_error": "In our tests its isomer shifts missed 17 measured ones by 0.02 mm/s on average, of a range of 0.7."}, "notes": ["The parameters are for atoms at rest. Velocities are for the γ ray of 86.5 keV. The coupling is eQVzz, for the ground level's tabulated quadrupole moment Q of +1270 mb (Stone, IAEA, INDC(NDS)-0833, 2021). A site's number counts its element's sites in the structure's order.", "The isomer shift is against a source in SmPd₃, from the density at the nucleus by a straight line that is fitted to the measured shifts of 17 sites. Thirteen of those sites are in closely related silicides, and none is in an oxide. In our tests on three metals, Vzz was 0.4 to 1.6 times the measured one.", "Spin–orbit coupling is left out, which can move the gradients at and beside Gd. In our tests it moved some heavy elements' by next to nothing, and Bi's in Bi₂Se₃ by over half.", "The gradients are those of the magnetic state, whose order, uneven filling of the orbitals or slight distortion can give a site a gradient or an asymmetry that the structure's symmetry forbids.", "The remaining notes are on the crystal's structure and ground state.", "In a wide-gap oxide of Ti, V, Nb, Ta, Mo or W, the gap in r²SCAN is typically 0 to 15% below the measured edge of absorption, by our tests.", "r²SCAN can choose the wrong magnetic order, or give one to a crystal that really has none."], "caution": "The crystal's structure or ground state is in some doubt; see the notes after the results.", "structure": {"cell": {"a": 6.574, "b": 7.137, "c": 10.891, "alpha": 85.13, "beta": 73.03, "gamma": 86.4}, "sites": [["Gd", "2i", 0.2043, 0.1802, 0.1668], ["Gd", "2i", 0.2684, 0.3601, 0.4897], ["Mo", "2i", 0.2787, 0.1093, 0.7927], ["Se", "2i", 0.2016, 0.6602, 0.2168], ["Se", "2i", 0.2116, 0.8601, 0.5078], ["Se", "2i", 0.3398, 0.6411, 0.8592], ["O", "2i", 0.0393, 0.1901, 0.3933], ["O", "2i", 0.0573, 0.8694, 0.1972], ["O", "2i", 0.0835, 0.601, 0.3803], ["O", "2i", 0.1005, 0.4997, 0.15], ["O", "2i", 0.1788, 0.8315, 0.8208], ["O", "2i", 0.2139, 0.1682, 0.9517], ["O", "2i", 0.2808, 0.0364, 0.5842], ["O", "2i", 0.307, 0.3254, 0.7008], ["O", "2i", 0.3557, 0.6638, 0.5416], ["O", "2i", 0.4306, 0.3457, 0.2677], ["O", "2i", 0.4444, 0.7326, 0.9629], ["O", "2i", 0.455, 0.9735, 0.2345]], "relaxed_in": "r²SCAN", "starting_structure": "a measured one from the Crystallography Open Database"}, "values": {"sites": {"Gd1": {"isomer_shift_mm_per_s": 0.58, "quadrupole_coupling_mm_per_s": 2.48, "Vzz_1e21_V_per_m2": 5.64, "asymmetry": 0.19, "Vzz_axis": "at 53° to its shortest bond (to O)"}, "Gd2": {"isomer_shift_mm_per_s": 0.58, "quadrupole_coupling_mm_per_s": 5.03, "Vzz_1e21_V_per_m2": 11.4, "asymmetry": 0.21, "Vzz_axis": "along b"}}, "mean_isomer_shift_mm_per_s": 0.58}, "ground_state": {"method": "r²SCAN", "program": "dft", "energy_above_hull_meV_per_atom": 0, "magnetic_order": "antiferromagnetic", "kind_of_order_is_decided_in_this_method": false}, "notes_on_the_results": {"notes": ["No hyperfine field is given, since in our tests at Eu and Gd its contact part was 3 to 8 times the whole measured field.", "The remaining notes are on the crystal's structure and ground state.", "The magnetic order is undecided, since the lowest states are too close to rank with confidence."]}, "run_times": {"this_property": ["r²SCAN single point with electric field gradients (36 atoms, 90 k-points, spin-polarised): 5.3 min on 16 vCPUs (AMD EPYC)."]}}